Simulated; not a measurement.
{"formula": "In3AlSb4", "space_group": "P-43m", "property": "Seebeck coefficient against doping and temperature", "of": {"carriers": "electrons"}, "method": {"name": "Boltzmann equation at a constant relaxation time, on r²SCAN's bands with spin–orbit coupling and without rVV10", "program": "The DFT code and BoltzTraP2 26.3.1", "known_error": "In our tests on 18 doped crystals with gaps under 1 eV in r²SCAN, it missed 76 measured coefficients by 24 μV/K in the median, and nine in ten by under 100."}, "notes": ["BoltzTraP2 interpolated the bands from 79 k-points that symmetry leaves distinct, and misses further points near the edges by about 2 meV.", "The undoped values hang on the gap, and the coefficient above all on the assumption that electrons and holes have the same relaxation time. At 300 K they hold only for a perfect crystal, since a real one's defects can outnumber so few carriers.", "Each mass is that of one parabolic band with as many electrons and the same conductivity or Seebeck coefficient. Those are of the electrons alone, and count the undoped crystal's own among them.", "While one sign of carrier conducts, the coefficient depends on how the relaxation time changes with energy, and not on its length. The second set of values has scattering in proportion to the density of states, which in doped crystals missed measurements by more, nearly always falling short, and sometimes had the wrong sign.", "Doping only moves the Fermi level in the static crystal's bands, which is crude at 10²¹ per cm³. Phonon drag and polarons are left out, and whether the crystal can be so doped or so heated isn't calculated.", "The remaining notes are on the crystal's structure and ground state.", "Without spin–orbit coupling, a narrow gap in r²SCAN+rVV10 of a compound of Sb, Te, Hg or Tl can be too wide as well as too narrow.", "With spin–orbit coupling a gap in r²SCAN+rVV10 is usually too narrow, so it needn't be nearer the real one than the gap without."], "caution": "Some of these results are doubtful; see the notes after them.", "values": {"net_doping_per_cm3": [1e+18, 1e+19, 1e+20, 1e+21], "seebeck_coefficient_microvolt_per_K": {"300 K": [-106, -54, -65, null], "600 K": [-205, -132, -115, null], "900 K": [-245, -217, -159, null]}, "seebeck_coefficient_with_scattering_by_density_of_states_microvolt_per_K": {"300 K": [-53, 25, -10, null], "600 K": [-117, 6, 30, null], "900 K": [-158, -37, 41, null]}, "conductivity_over_relaxation_time_1e18_per_ohm_m_s": {"300 K": [0.57, 3.2, 16, null], "600 K": [0.47, 2.8, 16, null], "900 K": [0.5, 2.4, 15, null]}, "undoped_seebeck_coefficient_microvolt_per_K": {"300 K": -513, "600 K": -250, "900 K": -186}, "undoped_seebeck_coefficient_with_scattering_by_density_of_states_microvolt_per_K": {"300 K": -618, "600 K": -292, "900 K": -196}, "undoped_conductivity_over_relaxation_time_1e18_per_ohm_m_s": {"300 K": 0.00055, "600 K": 0.06, "900 K": 0.34}, "undoped_carriers_of_each_sign_per_cm3": {"300 K": 720000000000000.0, "600 K": 1e+17, "900 K": 8.9e+17}, "fermi_level_above_the_conduction_band_bottom_eV": {"300 K": [0.08, 0.28, 0.46, null], "600 K": [0.04, 0.23, 0.44, null], "900 K": [-0.01, 0.16, 0.4, null]}, "conductivity_mass_in_electron_masses": {"300 K": [0.05, 0.088, 0.17, null], "600 K": [0.061, 0.099, 0.18, null], "900 K": [0.091, 0.12, 0.19, null]}, "seebeck_mass_in_electron_masses": {"300 K": [0.039, 0.085, 0.48, null], "600 K": [0.051, 0.12, 0.46, null], "900 K": [0.1, 0.18, 0.48, null]}, "highest_power_factor_over_relaxation_time_1e10_W_per_m_K2_s": {"300 K": 7.0, "600 K": 23, "900 K": 46}, "doping_at_that_power_factor_per_cm3": {"300 K": 1e+20, "600 K": 2e+20, "900 K": 2e+20}, "seebeck_coefficient_at_that_power_factor_microvolt_per_K": {"300 K": -60, "600 K": -99, "900 K": -130}, "with_a_coefficient_of_at_least_100_microvolt_per_K": {"highest_power_factor_over_relaxation_time_1e10_W_per_m_K2_s": {"300 K": 0.68, "600 K": 23}, "doping_at_that_power_factor_per_cm3": {"300 K": 6e+17, "600 K": 2e+20}, "seebeck_coefficient_at_that_power_factor_microvolt_per_K": {"300 K": -138, "600 K": -100}}, "gap_of_these_bands_eV": 0.39}, "structure": {"cell": {"a": 6.427}, "sites": [["In", "3c", 0, 0.5, 0.5], ["Al", "1a", 0, 0, 0], ["Sb", "4e", 0.2415, 0.2415, 0.2415]], "relaxed_in": "r²SCAN+rVV10", "starting_structure": "an ordered model of a disordered alloy, made by putting other elements into a structure from the Materials Project or the Crystallography Open Database and relaxing it with the learned potential PET-OMat"}, "ground_state": {"method": "r²SCAN+rVV10", "program": "dft", "energy_above_hull_meV_per_atom": 6, "magnetic_order": "none"}, "notes_on_the_results": {"notes": ["The undoped crystal's own electrons and holes change the coefficient by 10 μV/K or more up to 10¹⁸ per cm³ at 900 K, and the second set's often at heavier doping and lower temperature too. Those values hang on the gap, and on giving electrons and holes the same relaxation time. r²SCAN usually makes a gap too narrow. HSE06 gives these bands a gap of 0.60 eV.", "The bands have a gap of 0.39 eV, against a gap of 0.61 eV without spin–orbit coupling.", "Within 0.3 eV of their bottom, the conduction bands have minima at Γ (one valley).", "A null Seebeck coefficient at one doping is where the Fermi level would lie over 0.5 eV beyond the gap, which wasn't calculated.", "The highest power factor is sought among the dopings of 10¹⁷ to 10²¹ per cm³ that give the coefficient the carriers' own sign, and leave the Fermi level within 0.5 eV of the gap. At 600 and 900 K it is still rising at one of those limits. At 300 and 600 K its coefficient is under 100 μV/K in size, so the carriers' own conduction of heat would leave a poor thermoelectric.", "The remaining notes are on the crystal's structure and ground state.", "Another structure of this formula, one built by analogy with a form of In₃GaSb₄, in space group I-42m, lies 5 meV per atom below the crystal."]}, "run_times": {"this_property": ["r²SCAN single point, 2 runs (8 atoms): 11 s (32 k-points) and 18 s (128 k-points) on 4 vCPUs (Intel Xeon).", "r²SCAN single point with band energies, 2 runs (8 atoms, 5×5×5 k-mesh): 15 s (bands at 14 k-points) and 20 s (bands at 36 k-points) on 4 vCPUs (Intel Xeon).", "r²SCAN+SOC single point with band energies, 4 runs (8 atoms, 5×5×5 k-mesh): from 13 s (bands at 14 k-points) to 24 s (bands at 50 k-points) on 16 vCPUs (AMD EPYC), summing to 66 s.", "BoltzTraP2, band interpolation and Boltzmann transport (8 atoms, 20 bands, 79 irreducible k-points): 7 s on 4 vCPUs (AMD EPYC).", "BoltzTraP2, band interpolation and search for valleys (8 atoms, 20 bands, 79 irreducible k-points): 7 s on 4 vCPUs (AMD EPYC).", "Together these used 23 vCPU-minutes."]}}